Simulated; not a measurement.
{"formula": "CaNiP2O7", "space_group": "P-1", "property": "infrared spectrum", "method": {"name": "r²SCAN+U (U = 2.4 eV on Ni), from the harmonic vibrations at Γ and the Born charges, with those charges from Berry phases, and with the electronic permittivity in HSE06", "program": "dft", "known_error": "In our tests of r²SCAN on 200 measured infrared and Raman lines of 41 crystals, half of the frequencies were within 1.6% and nine in ten within 7%, soft ones worst, but no intensity was compared with a measurement; none of those tests was on a magnet."}, "notes": ["In our tests HSE06's electronic permittivity was 5% below the measured one in MnO, and 7 to 25% below PBEsol+U's in four oxides.", "By symmetry, the optical modes are 33Ag, seen in Raman spectra alone; and 30Au, seen in infrared spectra alone.", "Only a few kinds of bond are examined in naming a mode's motion, so it may also stretch others.", "The lines are at their harmonic, transverse frequencies. Stability away from Γ wasn't calculated. Intensities are areas, averaged over directions and for a mole of the formula as it's written. A relative one has the largest as 100, and is null where symmetry forbids the line. Only the main shares of the kinetic energy are given.", "The remaining notes are on the crystal's structure and ground state.", "In our tests on oxides of divalent Mn or Ni, the gap in r²SCAN with a U was mostly too narrow, by up to 1.8 eV.", "r²SCAN+U can choose the wrong magnetic order, or give one to a crystal that really has none."], "caution": "The crystal's structure or ground state is in some doubt; see the notes after the results.", "structure": {"cell": {"a": 6.498, "b": 6.474, "c": 6.453, "alpha": 80.73, "beta": 83.99, "gamma": 68.14}, "sites": [["Ca", "2i", 0.2562, 0.2799, 0.4102], ["Ni", "2i", 0.2179, 0.9071, 0.8596], ["P", "2i", 0.2396, 0.7896, 0.3663], ["P", "2i", 0.3409, 0.3603, 0.8889], ["O", "2i", 0.1259, 0.9612, 0.1814], ["O", "2i", 0.1092, 0.6504, 0.473], ["O", "2i", 0.1884, 0.596, 0.9135], ["O", "2i", 0.25, 0.2212, 0.783], ["O", "2i", 0.3156, 0.8988, 0.5229], ["O", "2i", 0.4522, 0.2296, 0.0914], ["O", "2i", 0.459, 0.6075, 0.2756]], "relaxed_in": "r²SCAN+U (U = 2.4 eV on Ni)", "starting_structure": "a calculated one from the Materials Project"}, "values": {"infrared_active_lines": 30, "strongest_line_cm-1": 1041, "its_intensity_km_per_mol": 1467, "total_intensity_km_per_mol": 7404, "highest_polar_longitudinal_frequency_cm-1": 1253, "lines": [{"frequency_cm-1": 97, "symmetry": "Ag", "relative_intensity": null, "raman_active": true, "kinetic_energy": "Ca 57%, O 26%"}, {"frequency_cm-1": 101, "symmetry": "Au", "relative_intensity": 2, "raman_active": false, "kinetic_energy": "O 39%, Ca 35%, Ni 15%"}, {"frequency_cm-1": 116, "symmetry": "Ag", "relative_intensity": null, "raman_active": true, "kinetic_energy": "Ca 38%, O 31%, Ni 25%"}, {"frequency_cm-1": 126, "symmetry": "Au", "relative_intensity": 9, "raman_active": false, "kinetic_energy": "Ca 74%, O 18%"}, {"frequency_cm-1": 130, "symmetry": "Ag", "relative_intensity": null, "raman_active": true, "kinetic_energy": "O 56%, P 19%"}, {"frequency_cm-1": 157, "symmetry": "Ag", "relative_intensity": null, "raman_active": true, "kinetic_energy": "Ni 44%, O 27%, P 15%"}, {"frequency_cm-1": 162, "symmetry": "Ag", "relative_intensity": null, "raman_active": true, "kinetic_energy": "O 40%, Ni 34%, P 17%"}, {"frequency_cm-1": 170, "symmetry": "Ag", "relative_intensity": null, "raman_active": true, "kinetic_energy": "O 60%, Ca 21%, P 18%"}, {"frequency_cm-1": 175, "symmetry": "Au", "relative_intensity": 4, "raman_active": false, "kinetic_energy": "Ni 50%, O 31%"}, {"frequency_cm-1": 192, "symmetry": "Ag", "relative_intensity": null, "raman_active": true, "kinetic_energy": "Ni 55%, O 29%"}, {"frequency_cm-1": 198, "symmetry": "Au", "relative_intensity": 3, "raman_active": false, "kinetic_energy": "O 73%, Ni 21%", "motion": "bends P₂O₇ groups"}, {"frequency_cm-1": 204, "symmetry": "Ag", "relative_intensity": null, "raman_active": true, "kinetic_energy": "O 54%, Ni 34%"}, {"frequency_cm-1": 208, "symmetry": "Au", "relative_intensity": 5, "raman_active": false, "kinetic_energy": "O 64%, Ca 24%"}, {"frequency_cm-1": 214, "symmetry": "Ag", "relative_intensity": null, "raman_active": true, "kinetic_energy": "O 86%", "motion": "bends P₂O₇ groups"}, {"frequency_cm-1": 215, "symmetry": "Au", "relative_intensity": 9, "raman_active": false, "kinetic_energy": "O 57%, P 16%"}, {"frequency_cm-1": 220, "symmetry": "Ag", "relative_intensity": null, "raman_active": true, "kinetic_energy": "O 55%, P 17%, Ni 16%"}, {"frequency_cm-1": 221, "symmetry": "Au", "relative_intensity": 9, "raman_active": false, "kinetic_energy": "O 62%, Ni 26%"}, {"frequency_cm-1": 229, "symmetry": "Ag", "relative_intensity": null, "raman_active": true, "kinetic_energy": "O 54%, Ca 27%"}, {"frequency_cm-1": 245, "symmetry": "Au", "relative_intensity": 7, "raman_active": false, "kinetic_energy": "O 61%, Ni 24%"}, {"frequency_cm-1": 261, "symmetry": "Au", "relative_intensity": 12, "raman_active": false, "kinetic_energy": "O 47%, Ni 40%"}, {"frequency_cm-1": 271, "symmetry": "Ag", "relative_intensity": null, "raman_active": true, "kinetic_energy": "O 62%, Ni 26%"}, {"frequency_cm-1": 282, "symmetry": "Au", "relative_intensity": 1, "raman_active": false, "kinetic_energy": "O 71%", "motion": "bends P₂O₇ groups"}, {"frequency_cm-1": 287, "symmetry": "Ag", "relative_intensity": null, "raman_active": true, "kinetic_energy": "O 64%, Ni 22%", "motion": "stretches Ni–O"}, {"frequency_cm-1": 301, "symmetry": "Ag", "relative_intensity": null, "raman_active": true, "kinetic_energy": "O 53%, Ca 36%"}, {"frequency_cm-1": 307, "symmetry": "Au", "relative_intensity": 15, "raman_active": false, "kinetic_energy": "O 54%, Ca 29%"}, {"frequency_cm-1": 313, "symmetry": "Ag", "relative_intensity": null, "raman_active": true, "kinetic_energy": "O 54%, Ca 34%"}, {"frequency_cm-1": 313, "symmetry": "Au", "relative_intensity": 6, "raman_active": false, "kinetic_energy": "O 60%, Ca 25%"}, {"frequency_cm-1": 361, "symmetry": "Au", "relative_intensity": 3, "raman_active": false, "kinetic_energy": "O 85%", "motion": "bends P₂O₇ groups"}, {"frequency_cm-1": 363, "symmetry": "Ag", "relative_intensity": null, "raman_active": true, "kinetic_energy": "O 81%", "motion": "bends P₂O₇ groups"}, {"frequency_cm-1": 383, "symmetry": "Ag", "relative_intensity": null, "raman_active": true, "kinetic_energy": "O 85%", "motion": "bends P₂O₇ groups"}, {"frequency_cm-1": 387, "symmetry": "Au", "relative_intensity": 2, "raman_active": false, "kinetic_energy": "O 82%", "motion": "bends P₂O₇ groups"}, {"frequency_cm-1": 400, "symmetry": "Ag", "relative_intensity": null, "raman_active": true, "kinetic_energy": "O 87%", "motion": "bends P₂O₇ groups"}, {"frequency_cm-1": 413, "symmetry": "Au", "relative_intensity": 2, "raman_active": false, "kinetic_energy": "O 89%", "motion": "bends P₂O₇ groups"}, {"frequency_cm-1": 440, "symmetry": "Ag", "relative_intensity": null, "raman_active": true, "kinetic_energy": "O 92%", "motion": "bends P₂O₇ groups"}, {"frequency_cm-1": 458, "symmetry": "Au", "relative_intensity": 2, "raman_active": false, "kinetic_energy": "O 90%", "motion": "bends P₂O₇ groups"}, {"frequency_cm-1": 489, "symmetry": "Ag", "relative_intensity": null, "raman_active": true, "kinetic_energy": "O 92%", "motion": "bends P₂O₇ groups"}, {"frequency_cm-1": 493, "symmetry": "Au", "relative_intensity": 7, "raman_active": false, "kinetic_energy": "O 86%", "motion": "bends P₂O₇ groups"}, {"frequency_cm-1": 508, "symmetry": "Ag", "relative_intensity": null, "raman_active": true, "kinetic_energy": "O 71%, P 26%", "motion": "bends P₂O₇ groups"}, {"frequency_cm-1": 510, "symmetry": "Au", "relative_intensity": 1, "raman_active": false, "kinetic_energy": "O 71%, P 27%", "motion": "bends P₂O₇ groups"}, {"frequency_cm-1": 536, "symmetry": "Au", "relative_intensity": 29, "raman_active": false, "kinetic_energy": "O 76%, P 21%", "motion": "bends P₂O₇ groups"}, {"frequency_cm-1": 540, "symmetry": "Ag", "relative_intensity": null, "raman_active": true, "kinetic_energy": "O 78%, P 21%", "motion": "bends P₂O₇ groups"}, {"frequency_cm-1": 548, "symmetry": "Au", "relative_intensity": 24, "raman_active": false, "kinetic_energy": "O 68%, P 30%", "motion": "bends P₂O₇ groups"}, {"frequency_cm-1": 560, "symmetry": "Au", "relative_intensity": 13, "raman_active": false, "kinetic_energy": "O 75%, P 23%", "motion": "bends P₂O₇ groups"}, {"frequency_cm-1": 568, "symmetry": "Ag", "relative_intensity": null, "raman_active": true, "kinetic_energy": "O 70%, P 30%", "motion": "bends P₂O₇ groups"}, {"frequency_cm-1": 580, "symmetry": "Ag", "relative_intensity": null, "raman_active": true, "kinetic_energy": "O 72%, P 26%", "motion": "bends P₂O₇ groups"}, {"frequency_cm-1": 613, "symmetry": "Au", "relative_intensity": 3, "raman_active": false, "kinetic_energy": "O 80%, P 19%", "motion": "bends P₂O₇ groups"}, {"frequency_cm-1": 621, "symmetry": "Ag", "relative_intensity": null, "raman_active": true, "kinetic_energy": "O 79%, P 20%", "motion": "bends P₂O₇ groups"}, {"frequency_cm-1": 716, "symmetry": "Au", "relative_intensity": 12, "raman_active": false, "kinetic_energy": "O 51%, P 49%", "motion": "stretches P–O symmetrically"}, {"frequency_cm-1": 738, "symmetry": "Ag", "relative_intensity": null, "raman_active": true, "kinetic_energy": "O 56%, P 44%", "motion": "stretches P–O symmetrically"}, {"frequency_cm-1": 911, "symmetry": "Au", "relative_intensity": 61, "raman_active": false, "kinetic_energy": "O 80%, P 20%", "motion": "stretches P–O"}, {"frequency_cm-1": 912, "symmetry": "Ag", "relative_intensity": null, "raman_active": true, "kinetic_energy": "O 79%, P 21%", "motion": "stretches P–O"}, {"frequency_cm-1": 981, "symmetry": "Au", "relative_intensity": 9, "raman_active": false, "kinetic_energy": "O 93%", "motion": "stretches P–O"}, {"frequency_cm-1": 986, "symmetry": "Ag", "relative_intensity": null, "raman_active": true, "kinetic_energy": "O 96%", "motion": "stretches P–O"}, {"frequency_cm-1": 1023, "symmetry": "Au", "relative_intensity": 18, "raman_active": false, "kinetic_energy": "O 85%, P 15%", "motion": "stretches P–O"}, {"frequency_cm-1": 1041, "symmetry": "Au", "relative_intensity": 100, "raman_active": false, "kinetic_energy": "O 56%, P 44%", "motion": "stretches P–O antisymmetrically"}, {"frequency_cm-1": 1041, "symmetry": "Ag", "relative_intensity": null, "raman_active": true, "kinetic_energy": "O 78%, P 22%", "motion": "stretches P–O"}, {"frequency_cm-1": 1060, "symmetry": "Ag", "relative_intensity": null, "raman_active": true, "kinetic_energy": "O 58%, P 41%", "motion": "stretches P–O antisymmetrically"}, {"frequency_cm-1": 1086, "symmetry": "Ag", "relative_intensity": null, "raman_active": true, "kinetic_energy": "O 60%, P 40%", "motion": "stretches P–O antisymmetrically"}, {"frequency_cm-1": 1113, "symmetry": "Au", "relative_intensity": 31, "raman_active": false, "kinetic_energy": "O 59%, P 41%", "motion": "stretches P–O antisymmetrically"}, {"frequency_cm-1": 1156, "symmetry": "Au", "relative_intensity": 73, "raman_active": false, "kinetic_energy": "O 59%, P 41%", "motion": "stretches P–O antisymmetrically"}, {"frequency_cm-1": 1164, "symmetry": "Ag", "relative_intensity": null, "raman_active": true, "kinetic_energy": "O 56%, P 44%", "motion": "stretches P–O antisymmetrically"}, {"frequency_cm-1": 1171, "symmetry": "Au", "relative_intensity": 34, "raman_active": false, "kinetic_energy": "O 57%, P 43%", "motion": "stretches P–O antisymmetrically"}, {"frequency_cm-1": 1182, "symmetry": "Ag", "relative_intensity": null, "raman_active": true, "kinetic_energy": "O 59%, P 40%", "motion": "stretches P–O antisymmetrically"}]}, "ground_state": {"method": "r²SCAN+U", "program": "dft", "energy_above_hull_meV_per_atom": 6, "magnetic_order": "antiferromagnetic"}, "notes_on_the_results": {"notes": ["The Born charges, as means over directions and each element's atoms, are 2.53 for Ca, 2.29 for Ni, 3.56 for P and −1.71 for O. A line's dipole needn't follow from the mean Born charges, since their principal values run from −3.04 to −1.06 for O.", "The remaining notes are on the crystal's structure and ground state.", "The crystal's relaxation moved far from the starting structure."]}, "run_times": {"this_property": ["r²SCAN+U finite-difference Γ-point phonons with their ground state (44 atoms, 24 k-points, spin-polarised): 2.8 h on 16 vCPUs (AMD EPYC).", "r²SCAN+U single point with Berry-phase polarisation, 67 runs (44 atoms, 36 k-points, spin-polarised): 3.1 to 6.8 min each on 16 vCPUs (AMD EPYC), summing to 5.5 h.", "HSE06 single point (44 atoms, 6 k-points, spin-polarised): 56 s on 16 vCPUs (AMD EPYC).", "HSE06 DFPT permittivity and Born charges with their ground state (44 atoms, 6 k-points, spin-polarised): 23 min on 32 vCPUs (AMD EPYC).", "Together these used 144 vCPU-hours."]}}